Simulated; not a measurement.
{"formula": "UB2", "space_group": "P6/mmm", "property": "relaxed structure and ground state", "method": {"name": "revPBE", "program": "dft", "in_general": "The crystal is relaxed with density functional theory in a plane-wave PAW code, using revPBE, a GGA functional, with spin. DFT starts from a learned potential's guess (PET-MAD or PET-OMat) where that lies near the starting structure, and from the starting structure too where the guess goes far. A few collinear magnetic orders are tried wherever a moment survives, and the relaxation keeps the starting symmetry unless such an order lowers it. All this is at 0 K, for perfectly ordered crystals, without zero-point energy, spin–orbit coupling, a Hubbard U or long-range dispersion forces.", "caveats": ["Spin–orbit coupling, which is left out, splits the 5f bands of uranium, and DFT can miss strong correlation in them, so the real states at the Fermi level may be quite different."]}, "notes": ["Uranium has no stable isotope, so this crystal is radioactive."], "structure": {"cell": {"a": 3.1, "c": 4.029}, "sites": [["U", "1a", 0, 0, 0], ["B", "2d", "1/3", "2/3", 0.5]], "relaxed_in": "revPBE", "starting_structure": "a measured one from the Crystallography Open Database", "before_relaxation": {"space_group": "P6/mmm", "cell": {"a": 3.13, "c": 3.989}, "sites": [["U", "1a", 0, 0, 0], ["B", "2d", "1/3", "2/3", 0.5]]}}, "values": {"volume_Å3_per_atom": 11.17, "density_g_per_cm3": 12.86, "formation_energy_eV_per_atom": -0.591, "band_gap_eV": 0.0, "magnetic_order": "none"}, "measured": ["Measured at an unlisted temperature: a = 3.130 Å and c = 3.989 Å (Toth et al., Monatshefte für Chemie - Chemical Monthly, 1961; COD 1510847). The relaxed volume is 0.9% smaller."], "notes_on_the_results": {"notes": ["Relaxed UB₂: space group P6/mmm, 3 atoms in the primitive cell, 11.17 Å³ per atom, 12.86 g/cm³", "Neighbours: U has 12 B at 2.69 Å and 6 U at 3.10 Å. B has 3 B at 1.79 Å and 6 U at 2.69 Å.", "Formation energy: −0.591 eV per atom, from α-U (space group Cmcm) and α-rhombohedral B (space group R-3m).", "Magnetism: no moments. No lower state came from starting with parallel or opposed spins.", "Band gap (revPBE): none, so it is a metal. The density of states at the Fermi level, averaged over about 0.1 eV, is 0.86 per eV per atom. Spin–orbit coupling, which is left out, splits the 5f bands of uranium, and DFT can miss strong correlation in them, so the real states at the Fermi level may be quite different."]}, "run_times": {"this_calculation": ["revPBE single point, 11 runs: from 1 s (3 atoms, 1,089 k-points, light settings) to 10 s (6 atoms, 864 k-points, spin-polarised, light settings) on 4 vCPUs (AMD EPYC), summing to 40 s.", "revPBE relaxation, 2 runs (3 atoms): 6 s (1,296 k-points, 6 steps) and 12 s (7,497 k-points, 5 steps) on 4 vCPUs (AMD EPYC).", "revPBE single point with band energies (3 atoms, 1,690 k-points, bands at 444 k-points): 3 s on 4 vCPUs (AMD EPYC).", "Together these used 4.1 vCPU-minutes."]}}